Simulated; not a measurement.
{"formula": "Zn2P2Se6", "space_group": "R-3", "property": "lattice thermal conductivity", "of": {"temperature_K": 600}, "method": {"name": "the phonons' Boltzmann equation with three-phonon, four-phonon and isotope scattering, and wave-like tunnelling between branches, on forces from r²SCAN+rVV10", "program": "The DFT code, phono3py 4.13 and FourPhonon 1.3, with our own scripts for the force constants", "known_error": "In our tests near 300 K, some in PBEsol, crystals that were too anharmonic for this method or had imaginary modes came out at 0.3 to 4 times the measured value."}, "notes": ["The crystal is taken as perfectly ordered, and any mixing of its elements on one kind of site, as in a solid solution, would usually lower the conductivity, and greatly if their masses differ widely.", "Wavevectors q are in the reciprocal axes of the conventional cell.", "The remaining notes are on the crystal's structure and ground state.", "The gap in r²SCAN+rVV10 is typically 20 to 30% too narrow, by our tests."], "caution": "Some of these results are doubtful; see the notes after them.", "structure": {"cell": {"a": 6.277, "c": 20.019}, "sites": [["Zn", "6c", 0, 0, 0.1675], ["P", "6c", 0, 0, 0.4445], ["Se", "18f", 0.0035, 0.3313, 0.917]], "relaxed_in": "r²SCAN+rVV10", "starting_structure": "a calculated one from the Open Quantum Materials Database"}, "values": {"conductivity_W_per_m_K": null}, "ground_state": {"method": "r²SCAN+rVV10", "program": "dft", "energy_above_hull_meV_per_atom": 0, "magnetic_order": "none"}, "notes_on_the_results": {"notes": ["The conductivity isn't settled, since at 600 K the calculated widths of its phonons are on average 15.0% of their frequencies, counting none as over 100%, and we trust this perturbation theory only up to 8%. The fitted force constants give no imaginary phonon.", "Much of the heat would pass by tunnelling between modes, which this method overestimates in a crystal of weakly bound layers, chains or molecules. The solution itself came to 0.61 W/(m K), as a mean over directions. That and the figures below may be far off, and count as no values. In our tests, crystals that were too anharmonic mostly came out at 0.4 to 0.9 times their measured conductivities, but CuI at 4 times. The force constants were fitted to the forces in 142 randomly displaced supercells, with Born charges found by perturbation theory with r²SCAN.", "By direction, the solution came to 0.72 W/(m K) in the plane of a and b, and 0.38 along c. The lowest isn't settled, since much of it is tunnelling between modes, which this method overestimates across weakly bound layers or chains.", "The heat capacity is 1.78 MJ/(m³ K). In displacements as large as classical thermal motion's, the cubic forces are 23% of the harmonic ones. The strongest bonds set that figure, which says little of a loosely held atom. Over all the modes, most of which carry little heat, the phonons' widths are on average 15.0% of their frequencies. Four-phonon collisions make 22% of the scattering of those that carry the heat.", "Half of the heat is carried by phonons below 30 cm⁻¹, and nine tenths below 114, in a spectrum that reaches 481 and whose widest gap runs from 312 to 432. Half is carried by free paths of over 8.4 nm, in modes that hold 0.53% of the heat capacity. Half is carried by phonons that are faster than 2.1 km/s, and half by those that live longer than 3.9 ps. These medians follow whichever modes still carry the heat, so more scattering can raise them.", "By frequency, in steps of 50 cm⁻¹ from zero, the shares of the heat are 76, 13, 4, 1, 0, 0, 0, 0 and 3%, with 2% above 450. By branch, counted from the lowest at each wavevector, the first 6 carry 26, 23, 28, 5, 3 and 1%, and the other 24 together 14%.", "These are the 8 modes with the largest shares of the heat on this mesh of 1,089 wavevectors, each with its number of equivalent wavevectors, its frequency, speed and lifetime, and their joint share: branch 3 at q = (0, 0, 1/3), ×2, 14 cm⁻¹, 2.5 km/s, 61 ps, 6.4%; branch 3 at q = (1/11, 0, 0), ×6, 26 cm⁻¹, 4.6 km/s, 4.9 ps, 4.7%; branch 3 at q = (0, 1/11, 1/3), ×6, 27 cm⁻¹, 4.3 km/s, 4.8 ps, 3.7%; branch 3 at q = (1/11, 0, 1/3), ×6, 27 cm⁻¹, 4.3 km/s, 4.8 ps, 3.6%; branch 1 at q = (0, 1/11, 1/3), ×6, 15 cm⁻¹, 2.0 km/s, 20 ps, 3.2%; branch 1 at q = (1/11, 0, 1/3), ×6, 15 cm⁻¹, 2.0 km/s, 19 ps, 3.2%; branch 2 at q = (1/11, 0, 0), ×6, 15 cm⁻¹, 2.6 km/s, 7.3 ps, 2.3%; branch 1 at q = (1/11, 0, 0), ×6, 8 cm⁻¹, 1.4 km/s, 24 ps, 2.2%. The modes nearest Γ also stand for the longer waves that the mesh misses, so their shares, and those of the lowest frequencies, depend on the mesh. The four-phonon rates are sampled at random, so the lifetime and share of a mode that is scattered mostly that way can be far off.", "It would be 25% higher without four-phonon scattering, the same with one isotope of each element, and the same by relaxation times. Tunnelling between modes gives 37% of it, or 0.23 W/(m K), which is left out of the shares of the heat above. Our own correction for the longest sound waves, which phono3py's mesh samples poorly, gives 9% of the conductivity. In grains of 100 nm, whose walls scatter every phonon, it is 0.55 W/(m K), or 90% as much. That includes 0.23 W/(m K) of tunnelling, which was calculated again with the walls' scattering added to the modes' widths. Of the heat in those grains, tunnelling aside, half is carried below 32 cm⁻¹ and nine tenths below 129, and the lowest three branches carry 73%. Tunnelling isn't calculated again for the mean values without four-phonon scattering and with one isotope of each element, but is held at 0.23 W/(m K).", "By the fitted force constants, the lowest optical mode at Γ is 48 cm⁻¹, with 58% of its kinetic energy on Zn and 42% on Se; and the lowest mode of the waves that double the cell, at q = (0, 0, 3/2), is 23 cm⁻¹, moving the atoms mostly perpendicular to c, with 67% of its kinetic energy on Se and 24% on Zn. Under 40 cm⁻¹ the fit can be off by tens of cm⁻¹, and can hide a weak instability. A mode can be low because its atoms are heavy, so these shares needn't show which atom is held most loosely.", "At 600 K its phonons are strongly damped. Heat then also shifts their frequencies, which is left out, and can change the value by a third or more.", "A separate calculation of its harmonic spectrum, by frozen waves, found no imaginary mode at its own wavevectors.", "The remaining notes are on the crystal's structure and ground state.", "An estimate puts this formula's other structure higher. It rests on a stored DFT result in the DFT code's r²SCAN, shifted by a fit to the scale of the DFT code's r²SCAN+rVV10. Only the shift depends on a structure that a learned potential relaxed."]}, "run_times": {"this_property": ["Drawing of randomly displaced supercells: 2 s on 4 vCPUs (AMD EPYC).", "r²SCAN+rVV10 single point, 146 runs: from 7 s (30 atoms, 12 k-points) to 30 s (50 atoms, 18 k-points) on 16 vCPUs (AMD EPYC), summing to 34 min.", "r²SCAN DFPT permittivity and Born charges with their ground state (10 atoms, 81 k-points, further k-points of its own for the field's response): 41 s on 16 vCPUs (AMD EPYC).", "phono3py and FourPhonon, phonon Boltzmann transport with three-phonon scattering and randomly sampled four-phonon processes, after a fit of force constants to given forces (10 atoms, 1,089 three-phonon q-points): 3.3 min on 16 vCPUs (AMD EPYC).", "Together these used 10 vCPU-hours."]}}